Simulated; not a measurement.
{"property": "adsorption energy", "adsorbate": "GeH4", "adsorbate_name": "germane", "adsorbate_formula": "H4Ge", "surface": "bare monoclinic ZrO₂(-111)", "series": ["Adsorption of the hydrides of Ge, As, Se and Br on bare monoclinic ZrO₂(-111), changing the element", "Adsorption of the compounds MH4 on bare monoclinic ZrO₂(-111), changing the central atom M", "Adsorption of GeH4 on bare oxides, changing the oxide", "Adsorption of GeH4 on monoclinic ZrO₂(-111), changing how the surface is ended"], "definition": "The energy of the slab with one adsorbate, less those of the relaxed clean slab and the free adsorbate, so that a negative one means binding. It has no zero-point, thermal or spin–orbit term.", "method": "Plane-wave PAW DFT, with a dipole correction and Gaussian smearing of 0.01 eV, extrapolated to none. r²SCAN+rVV10 relaxed the slabs at a cutoff of 570 eV with the Γ point. rev-vdW-DF2, RPBE-D3, HSE06-D3 and ωB97M-V are self-consistent single points on those structures, at 510 eV (570 for ωB97M-V). D3 is the dftd3 library's, with zero damping for RPBE and Becke–Johnson damping for HSE06. The free adsorbate is in a box, at Γ. The DFT code's cutoffs are the middle of a smooth edge, and its single points have its search for lower electronic states. The slab's runs have no spin, and that with the adsorbate was tested for a magnetic state.", "slab": "The slab was cut from the bulk crystal, with 3 trilayers, of which the lowest is held. Its back is bare and relaxed. Its cell has 72 O and 36 Zr, and one adsorbate on one side, which is 0.75 per nm².", "search": "The learned potential PET-MAD with D3 proposed poses from 80 starts and 48 further moves. DFT took a few steps in 10 trials, and went on to relax 4. The search was for the whole molecule, and didn't look for its reactions, whose products may lie much lower. Starts were put in contact, so a barrier may lie between the gas and a structure here.", "known_errors": "Against 25 measured energies of small molecules on bare MgO, TiO₂ and ZnO, r²SCAN+rVV10 passed our check. It missed them by 0.12 eV on average (20% of their mean), always binding too strongly, and changes between like cases by 0.08 eV (23%). The other methods' errors in the energies were 9% in rev-vdW-DF2, 17% in RPBE-D3, 24% in HSE06-D3 and 19% in ωB97M-V. None of those adsorbates had Ge, so this case counts as unchecked. In 76 adsorptions of molecules on silicon and, less often, its oxide and nitride, mostly weak ones, the mean differences from our values corrected to CCSD(T) were 8% (0.05 eV) for r²SCAN+rVV10, 10% for rev-vdW-DF2, 12% for ωB97M-V, 15% for RPBE-D3 and 17% for HSE06-D3. In 70 random cases, two searches that were at least as thorough as this one differed by over 0.05 eV in five (by up to 1.2 eV, or about 50%), and in a sixth only one of them found a minimum with the molecule whole. So a lower structure is missed in a few per cent or more. In 25 cases, 1.3 to 2 times the area moved the energy by 0.02 eV on average (1%), and 0.19 at most. In 27 cases on nine crystalline faces, a slab half as thick again moved it by 0.01 eV on average (1%) and 0.08 at most, but on rutile TiO₂(110) the thickness moved it by up to 0.3 eV (12%).", "adsorption_energy_eV": {"r²SCAN+rVV10": -0.45, "rev-vdW-DF2": -0.37, "RPBE-D3": -0.39, "HSE06-D3": -0.54, "ωB97M-V": -0.49}, "agreement": "The 5 functionals agree on the sign. They span 0.17 eV, or 38% of r²SCAN+rVV10's value.", "in_r²SCAN+rVV10": {"geometry": {"about": "A bond here is a distance within 0.4 Å of the sum of two covalent radii, or 0.3 Å with H, and a partial one within about 0.7 Å.", "binding": "Its H is near enough to the surface's Zr for a long or partial bond.", "bonds_to_the_surface": {"adsorbate H (which had bonds to 1 Ge) to surface Zr (which had bonds to 6 O)": {"ang": [2.49], "bond_index_ICOBI": [0.06]}}, "height_of_its_lowest_Ge_over_the_outermost_O_ang": 1.97, "its_most_changed_bonds_free_and_adsorbed_ang": {"Ge–H": [[1.519, 1.534], [1.519, 1.533], [1.52, 1.515], [1.519, 1.52]]}, "largest_move_in_the_slab_but_for_H_ang": {"O": 0.13}, "shortest_distance_to_its_periodic_images_ang": 9.69}, "parts_of_the_energy_eV": {"straining_the_slab": 0.02, "straining_the_adsorbate": 0.01, "joining_the_two_in_those_shapes": -0.48}, "rVV10's_term_within_the_whole_eV": -0.21, "bader_charges_e": {"net_on_the_adsorbate's_atoms": 0.03, "at_its_closest_bonds_before_and_after": {"adsorbate H (which had bonds to 1 Ge)": [-0.33, -0.37], "surface Zr (which had bonds to 6 O)": [2.65, 2.64]}}, "dipole_of_the_free_adsorbate_debye": 0.0, "shift_of_the_vacuum_level_on_adsorption_eV": -0.29, "vibrations": {"about": "Harmonic and unscaled. The slab is fixed. Modes against the surface are rough, and those under 100 cm⁻¹ aren't listed.", "free_per_cm": [2177, 2176, 2176, 2163, 942, 941, 822, 820, 820], "adsorbed_per_cm": [2199, 2169, 2101, 2086, 947, 927, 835, 819, 794, 370, 239, 195], "change_of_zero_point_energy_on_adsorption_eV": 0.05}, "structure": {"about": "In Å, from the slab's nearest atom, with z along the outward normal.", "cell_ang": [[11.97, 0.0, 0.0], [-4.981, 11.115, 0.0], [0.0, 0.0, 26.0]], "adsorbate": ["Ge 1.71 -0.66 3.12", "H 2.01 0.02 4.45", "H 3.01 -0.69 2.30", "H 0.68 0.20 2.39", "H 1.19 -2.07 3.31"], "nearest_atoms_of_the_slab": ["Zr 0.00 0.00 0.00", "Zr 3.18 -1.24 -0.27", "O 5.07 -1.65 0.61", "O 2.02 0.58 -0.11", "O -0.60 2.07 0.61", "O 1.25 -1.76 0.22", "O -1.20 -1.57 0.70", "O 1.48 -4.34 1.15", "O 2.14 3.03 1.14", "Zr -0.04 -3.46 0.25", "O 4.41 0.33 -0.99", "O 5.12 2.15 0.71"]}}, "orbital_levels_from_the_vacuum_eV": {"about": "A thin slab's edges differ from a thick crystal's, and may be those of either face. An empty level within 1.2 eV of the vacuum is left out.", "r²SCAN+rVV10": {"clean_slab_over_the_whole_zone": {"highest_filled": -6.85, "lowest_empty": -2.74}, "free_adsorbate": {"highest_filled": -8.66}, "with_the_adsorbate_on_the_mesh": {"highest_filled": -6.59, "lowest_empty": -2.42, "shares_of_those_on_the_adsorbate": [0.0, 0.0]}}, "HSE06": {"clean_slab_over_the_whole_zone": {"highest_filled": -7.54, "lowest_empty": -2.34}, "free_adsorbate": {"highest_filled": -9.25}, "with_the_adsorbate_on_the_mesh": {"highest_filled": -7.28, "lowest_empty": -2.03, "shares_of_those_on_the_adsorbate": [0.0, 0.0]}}}, "runs_below": "They are those on the slab with its adsorbate, and any that ran out of memory. The references' had like inputs, and are left out with their warnings. The first steps were stopped after six on purpose, which the DFT code can call a failure.", "run_times": ["search for poses with the learned potential PET-MAD-S 1.6.0 and D3 (113 atoms): 1,620 s on 16 vCPUs (AMD EPYC).", "r²SCAN+rVV10 first steps from several poses in the DFT code, 3 runs (113 atoms): 369 to 436 s each on 8 vCPUs (AMD EPYC, Intel Xeon).", "r²SCAN+rVV10 relaxation, 4 runs (113 atoms): 133 to 324 s each on 8 vCPUs (Intel Xeon).", "r²SCAN+rVV10 forces at displaced structures, for vibrations, in the DFT code (113 atoms): 1,272 s on 8 vCPUs (AMD EPYC).", "r²SCAN+rVV10 single point, 2 runs (113 atoms): 207 to 382 s each on 8 vCPUs (AMD EPYC).", "rev-vdW-DF2 and RPBE single points (113 atoms): 31 s on 8 vCPUs (AMD EPYC).", "HSE06 single point (113 atoms): 14 s on one H200.", "ωB97M-V single point (113 atoms): 29 s on one H200."]}